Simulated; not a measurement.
{"formula": "Zr2MnIr4Si3", "space_group": "P-4m2", "property": "Mössbauer parameters", "of": {"nucleus": "193Ir"}, "method": {"name": "r²SCAN", "program": "dft", "known_error": "These runs use the DFT code's usual PAW data, as the ground state did."}, "notes": ["The hyperfine field rests on the calculated magnetic order, leaves out its orbital and dipolar parts, which can be as large, and isn't given as a value. It has hardly been tested at this nucleus, and may be several times off.", "Spin–orbit coupling is left out, which can move the gradients at and beside Ir. In our tests it moved some heavy elements' by next to nothing, and Bi's in Bi₂Se₃ by over half.", "The gradients are those of the magnetic state, whose order, uneven filling of the orbitals or slight distortion can give a site a gradient or an asymmetry that the structure's symmetry forbids.", "Where the asymmetry is near 1, the signs and Vzz's axis say little.", "The remaining notes are on the crystal's structure and ground state.", "r²SCAN can give a metal moments that are too large, or that the real one lacks, and can choose the wrong order."], "structure": {"cell": {"a": 4.006, "c": 9.878}, "sites": [["Zr", "2g", 0, 0.5, 0.2514], ["Mn", "1a", 0, 0, 0], ["Ir", "1c", 0.5, 0.5, 0.5], ["Ir", "1d", 0, 0, 0.5], ["Ir", "2g", 0, 0.5, 0.8636], ["Si", "1b", 0.5, 0.5, 0], ["Si", "2g", 0, 0.5, 0.6327]], "relaxed_in": "r²SCAN", "starting_structure": "a calculated one from the Alexandria database"}, "values": {"sites": {"Ir1": {"isomer_shift_mm_per_s": 0.08, "quadrupole_splitting_mm_per_s": 1.57, "Vzz_1e21_V_per_m2": 10.2, "asymmetry": 0, "Vzz_axis": "along c", "contact_hyperfine_field_T": null}, "Ir2": {"isomer_shift_mm_per_s": 0.02, "quadrupole_splitting_mm_per_s": 1.78, "Vzz_1e21_V_per_m2": 11.5, "asymmetry": 0, "Vzz_axis": "along c", "contact_hyperfine_field_T": null}, "Ir3": {"isomer_shift_mm_per_s": 1.54, "quadrupole_splitting_mm_per_s": -1.95, "Vzz_1e21_V_per_m2": -11.1, "asymmetry": 0.95, "Vzz_axis": "at right angles to c", "contact_hyperfine_field_T": null}}, "mean_isomer_shift_mm_per_s": 0.8}, "ground_state": {"method": "r²SCAN", "program": "dft", "energy_above_hull_meV_per_atom": 78, "magnetic_order": "antiferromagnetic"}, "notes_on_the_results": {"notes": ["The parameters are for atoms at rest. Velocities are for the γ ray of 73 keV. The splitting has the sign of eQVzz, for the ground level's tabulated quadrupole moment Q of +751 mb (Stone, IAEA, INDC(NDS)-0833, 2021). A site's number counts its element's sites in the structure's order.", "At Ir1 the calculation gives a contact hyperfine field of zero.", "At Ir2 the calculation gives a contact hyperfine field of zero.", "At Ir3 the calculation gives a contact hyperfine field of zero.", "By Löwdin's projections in the DFT code, Ir1's d orbitals hold 8.10 electrons, and dxy + dx²−y² − (dxz + dyz)/2 − dz² is −0.14, with z along the axis of Vzz; Ir2's d orbitals hold 8.10 electrons, and dxy + dx²−y² − (dxz + dyz)/2 − dz² is −0.13, with z along the axis of Vzz; Ir3's d orbitals hold 8.11 electrons, and dxy + dx²−y² − (dxz + dyz)/2 − dz² is −0.05, with z along the axis of Vzz. These counts move charge from anions to cations, so they compare only between sites with like neighbours, and to about 0.03 electron. A positive imbalance makes Vzz more positive, but uneven p orbitals, which aren't counted, often outweigh it.", "The isomer shift is against Ir metal, from the density at the nucleus by a straight line that is fitted to the measured shifts of 7 sites. So few sites make the known error itself unsure, and five of them are complex ions, which we calculated in salts of our own choice."]}, "run_times": {"this_property": ["r²SCAN single point with electric field gradients (20 atoms, 576 k-points, spin-polarised): 67 s on 16 vCPUs (AMD EPYC).", "r²SCAN single point with electric field gradients on a coarser k-mesh as a check (20 atoms, 288 k-points, spin-polarised): 7.0 min on 4 vCPUs (Intel Xeon).", "r²SCAN single point (20 atoms, 288 k-points, spin-polarised): 95 s on 16 vCPUs (Intel Xeon).", "Together these used 71 vCPU-minutes."]}}